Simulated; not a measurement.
{"series": "CH3C(CH)NC* → CH3CCH* + CN*, on the clean faces of conductors", "what_changes": "the face", "about": "These values are gathered from the members' own records, and the series may have further members that aren't given here. A pair of members is compared in the methods that have both. The methods disagree on it if two put it in opposite orders, each by more than any stated margin, and it's otherwise too close to tell if one is within that margin. Signs are counted likewise. A percentage is null where the mean size is within the margin. Agreement between methods doesn't show that they're right.", "quantities": [{"quantity": "the reaction's energy, in eV", "methods_and_checks": ["Plane-wave PAW DFT. rev-vdW-DF2 made the structures and vibrations, from starts that learned potentials proposed, and r²SCAN+rVV10, optB88-vdW and RPBE are single points on those structures. optB88-vdW is close kin to rev-vdW-DF2, so their agreement shows little, and RPBE has no dispersion, so it binds large fragments too weakly. A star marks what is adsorbed. Each fragment is alone in its cell on a clean face, where a film that grows is crowded and rough. Energies are electronic, with no zero-point energy unless they say so. Against 9 binding energies of H, O and small molecules on Ru, Rh and Ir, derived from measurements, the mean absolute error was 0.33 eV (29% of the mean size) in rev-vdW-DF2, 0.49 (43%) in r²SCAN+rVV10, 0.33 (29%) in optB88-vdW and 0.29 (25%) in RPBE. In rev-vdW-DF2, all of them were too strong. RPBE's error is mostly that of NH₃ and two alkanes, which it binds too weakly or not at all. In rev-vdW-DF2, 7 differences between them of over 0.2 eV (0.61 on average) were 25% off, and 100% had the right sign. So rev-vdW-DF2 missed our pass mark (0.2 eV and 25%, with differences under 50% off and 85% right in sign). Trends between faces are barely tested. No measured case had a halogen, a precursor or a large ligand, or was on Mo or a compound."], "members": [{"member": "CoSi(100)", "rev-vdW-DF2": 0.43, "r²SCAN+rVV10": 0.37, "optB88-vdW": 0.39, "RPBE": 0.35}, {"member": "NiSi(111)", "note": "CH3C(CH)NC* moves an atom of the slab by 0.77 Å, so it doesn't simply lie on the face as that was cut.", "rev-vdW-DF2": -0.53, "r²SCAN+rVV10": -0.66, "optB88-vdW": -0.55, "RPBE": -0.6}], "agreement": {"margin": 0.05, "all methods but RPBE": {"on_each_member's_sign": {"agree": 2, "disagree": 0}, "on_each_pair's_order": {"agree": 1, "disagree": 0}}, "all methods": {"on_each_member's_sign": {"agree": 2, "disagree": 0}, "on_each_pair's_order": {"agree": 1, "disagree": 0}}, "r²SCAN+rVV10 against rev-vdW-DF2": {"on_each_member's_sign": {"agree": 2, "disagree": 0}, "on_each_pair's_order": {"agree": 1, "disagree": 0}, "mean_difference": -0.095, "mean_absolute_difference_as_percent_of_the_mean_size": 19.8, "mean_absolute_difference_in_changes_between_members_as_percent_of_their_mean_size": 7.3}, "optB88-vdW against rev-vdW-DF2": {"on_each_member's_sign": {"agree": 2, "disagree": 0}, "on_each_pair's_order": {"agree": 1, "disagree": 0}, "mean_difference": -0.03, "mean_absolute_difference_as_percent_of_the_mean_size": 6.2, "mean_absolute_difference_in_changes_between_members_as_percent_of_their_mean_size": 2.1}, "RPBE against rev-vdW-DF2": {"on_each_member's_sign": {"agree": 2, "disagree": 0}, "on_each_pair's_order": {"agree": 1, "disagree": 0}, "mean_difference": -0.075, "mean_absolute_difference_as_percent_of_the_mean_size": 15.6, "mean_absolute_difference_in_changes_between_members_as_percent_of_their_mean_size": 1.0}}}, {"quantity": "the barrier, as the rise from the reactants to the highest of them, the top and the products, in eV", "methods_and_checks": ["Plane-wave PAW DFT. rev-vdW-DF2 made the structures and vibrations, from starts that learned potentials proposed, and r²SCAN+rVV10, optB88-vdW and RPBE are single points on those structures. optB88-vdW is close kin to rev-vdW-DF2, so their agreement shows little, and RPBE has no dispersion, so it binds large fragments too weakly. A star marks what is adsorbed. Each fragment is alone in its cell on a clean face, where a film that grows is crowded and rough. Energies are electronic, with no zero-point energy unless they say so. Against 15 barriers of small molecules on Ru, Rh, Ir and NiAl, derived from measurements (three are those of functionals that match molecular beams, one of them RPBE), the mean absolute error was 0.41 eV (46% of the mean size) in rev-vdW-DF2, 0.50 (55%) in r²SCAN+rVV10, 0.35 (39%) in optB88-vdW and 0.16 (18%) in RPBE. On average rev-vdW-DF2 put the 7 from the gas 0.56 eV (77%) too low, the 5 splittings on the surface 0.29 eV (31%) too low and the 3 recombinations 0.28 eV (22%) too high. In rev-vdW-DF2, 29 differences between them of over 0.2 eV (0.87 on average) were 58% off, and 86% had the right sign. So rev-vdW-DF2 missed our pass mark (0.2 eV and 25%, with differences under 50% off and 85% right in sign). RPBE met it. Trends between faces are barely tested. No measured case had a halogen, a precursor or a large ligand, or was on Mo or a silicide."], "members": [{"member": "CoSi(100)", "rev-vdW-DF2": 0.98, "r²SCAN+rVV10": 0.94, "optB88-vdW": 1.09, "RPBE": 1.3}, {"member": "NiSi(111)", "note": "CH3C(CH)NC* moves an atom of the slab by 0.77 Å, so it doesn't simply lie on the face as that was cut.", "rev-vdW-DF2": 0.81, "r²SCAN+rVV10": 0.82, "optB88-vdW": 0.68, "RPBE": 0.68}], "agreement": {"margin": 0.05, "all methods but RPBE": {"on_each_member's_sign": {"agree": 2, "disagree": 0}, "on_each_pair's_order": {"agree": 1, "disagree": 0}}, "all methods": {"on_each_member's_sign": {"agree": 2, "disagree": 0}, "on_each_pair's_order": {"agree": 1, "disagree": 0}}, "r²SCAN+rVV10 against rev-vdW-DF2": {"on_each_member's_sign": {"agree": 2, "disagree": 0}, "on_each_pair's_order": {"agree": 1, "disagree": 0}, "mean_difference": -0.015, "mean_absolute_difference_as_percent_of_the_mean_size": 2.8, "mean_absolute_difference_in_changes_between_members_as_percent_of_their_mean_size": 29.4}, "optB88-vdW against rev-vdW-DF2": {"on_each_member's_sign": {"agree": 2, "disagree": 0}, "on_each_pair's_order": {"agree": 1, "disagree": 0}, "mean_difference": -0.01, "mean_absolute_difference_as_percent_of_the_mean_size": 13.4, "mean_absolute_difference_in_changes_between_members_as_percent_of_their_mean_size": 141.2}, "RPBE against rev-vdW-DF2": {"on_each_member's_sign": {"agree": 2, "disagree": 0}, "on_each_pair's_order": {"agree": 1, "disagree": 0}, "mean_difference": 0.095, "mean_absolute_difference_as_percent_of_the_mean_size": 25.1, "mean_absolute_difference_in_changes_between_members_as_percent_of_their_mean_size": 264.7}}}]}